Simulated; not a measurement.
{"formula": "YSiBO5", "space_group": "P3_1", "property": "second-order optical susceptibility", "method": {"name": "r²SCAN perturbation theory to third order, for the electrons at low frequency with the ions held", "program": "The DFT code, with our own scripts for the figures over directions", "known_error": "In our tests on 17 crystals with gaps over 1.5 eV in r²SCAN, a main entry was typically 15% from the one measured with infrared light and at worst 3 times it, in NaNO₂, and small entries were far rougher."}, "notes": ["The response has local fields but no excitons, and keeps r²SCAN's own gap, which is about 6.0 eV on its k-mesh, though a mesh can miss the band edges.", "d is half of χ⁽²⁾, in Voigt's notation with x along a and z along c. Symmetry, and Kleinman's at low frequency, gives the entries that aren't listed, and all change sign in the inverted crystal.", "A powder's d is Kurtz and Perry's root mean square over orientations, which ignores phase matching. The largest d is a size, without its sign.", "Miller's ratio is the powder's d over the cube of the mean linear susceptibility.", "The remaining notes are on the crystal's structure and ground state.", "The gap in r²SCAN is typically 20 to 30% too narrow, by our tests."], "caution": "The crystal's structure or ground state is in some doubt; see the notes after the results.", "structure": {"cell": {"a": 6.661, "c": 6.535}, "sites": [["Y", "3a", 0.0011, 0.4217, 0], ["Si", "3a", 0.001, 0.4265, 0.4972], ["B", "3a", 0.1183, 0.1005, 0.3655], ["O", "3a", 0.0749, 0.0149, 0.5719], ["O", "3a", 0.1424, 0.3376, 0.3482], ["O", "3a", 0.1501, 0.613, 0.67], ["O", "3a", 0.359, 0.1615, 0.3066], ["O", "3a", 0.5189, 0.3803, 0.6622]], "relaxed_in": "r²SCAN", "starting_structure": "a guess, made by putting other elements into another crystal's structure, and relaxing or resizing it with learned potentials"}, "values": {"powder_d_pm_per_V": 0.76, "largest_d_with_pump_and_harmonic_polarised_alike_pm_per_V": 1.09, "light_polarised_for_that_d": "at θ = 74° from z and φ = −51° from x", "d_pm_per_V": {"d33": 0.83, "d11": 0.81, "d22": -0.4, "d31": -0.4}, "refractive_indices_for_light_polarised": {"across c": 1.784, "along c": 1.802}, "miller_ratio_pm_per_V": 0.071}, "ground_state": {"method": "r²SCAN", "program": "dft", "energy_above_hull_meV_per_atom": 18, "magnetic_order": "none"}, "notes_on_the_results": {"notes": ["The remaining notes are on the crystal's structure and ground state.", "Learned potentials relaxed some other structures of this formula and put them higher, and DFT didn't calculate them, so one may still be lower."]}, "run_times": {"this_property": ["r²SCAN DFPT Raman tensors and χ⁽²⁾ with their ground state (24 atoms, 3×3×3 k-mesh, further k-points of its own for the field's response): 21 s on 16 vCPUs (AMD EPYC)."]}}